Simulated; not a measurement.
{"formula": "PaNBr", "space_group": "R-3m", "property": "Bader charges", "method": {"name": "r²SCAN+rVV10, with Bader's analysis of the density", "program": "our DFT code", "known_error": "In our tests on over 100 crystals, our DFT code's and VASP's mean charges of an element differed by 0.01 e in the median, and by about 0.3 e at most, in perchlorates, where our DFT code's match a calculation with all the electrons."}, "notes": ["A Bader charge is not an oxidation state: in a salt it's usually smaller, and in an alloy it also counts how the atoms share the space.", "Our own script averages the atoms' charges, and gives any maximum of the density on a bond between two like atoms of a non-metal or metalloid to those atoms.", "The values leave out spin–orbit coupling.", "The remaining notes are on the crystal's structure and ground state.", "Few compounds of Pa have been made, so a missing competing phase is likelier than usual.", "Where empty 5f levels set the gap, that in r²SCAN+rVV10 can be far narrower than a hybrid functional's, and we haven't tested it against measurement."], "values": {"mean_charges_e": {"Pa": 2.31, "N": -1.67, "Br": -0.65}, "mean_basin_volumes_Å3": {"Pa": 18.8, "N": 13.0, "Br": 33.9}}, "structure": {"cell": {"a": 3.902, "c": 29.926}, "sites": [["Pa", "6c", 0, 0, 0.2121], ["N", "6c", 0, 0, 0.1383], ["Br", "6c", 0, 0, 0.3857]], "relaxed_in": "r²SCAN+rVV10", "starting_structure": "a calculated one from the Alexandria database"}, "ground_state": {"method": "r²SCAN+rVV10", "program": "our DFT code", "energy_above_hull_meV_per_atom": 0, "magnetic_order": "none"}, "run_times": {"this_property": ["Our DFT code, r²SCAN+rVV10 single point with Bader charges (6 atoms, 432 k-points): 38 s on 4 vCPUs (Intel Xeon)."]}}